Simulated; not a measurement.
{"formula": "LaSiO3F", "space_group": "P-62c", "property": "orbital make-up of the electronic states", "method": {"name": "r²SCAN, with Löwdin's projections of the states", "program": "our DFT code", "known_error": "In our tests on 61 crystals, our DFT code and VASP agreed within 0.05 eV on a centre and 1 point on a share nine times in ten, but another choice of orbitals often changes a share by 10 to 60% of itself, and typically moves a centre by 0.1 eV, or by 0.3 for an early metal's d and 0.7 for a metal's p."}, "notes": ["Our DFT code projects the states on free atoms' orbitals, made orthogonal by Löwdin's method, and our own script averages over energy, so counts and shares are approximate.", "A shell's centre is the mean energy of the middle 80% of its filled states, over all its element's atoms, and its marks are the means around their 10% and 90% points. Its count includes its share of the bonds, so a formally empty shell has one too.", "What a shell has below the lowest energy that is counted, as in the 2s bands of N, O and F, is left out, so its count can be short.", "Energies are from the valence-band top, and states are counted down to −12 eV. A shell may have gaps between its marks, so its centre is a mean and needn't be a level. Weight in a distant band can pull a mark far out, and the centre too.", "The shares of the highest filled and the lowest empty state are means over any states that are degenerate with them. Those within 0.3 eV can differ, since a flatter band nearby can outweigh that state.", "The rest of the states lies in shells that aren't named, such as most elements' outer s, or in no orbital, as between the atoms. Most metals' empty p shells aren't projected on, so their neighbours' counts and shares take in part of that weight.", "The d shell of La is wide enough to take in part of the neighbours' states, so its weight in the filled states can be too high.", "The f shell of La is empty in the free atom, so its count is mixed in from other states, and its weight in the filled states depends much on the projection.", "r²SCAN puts the empty f levels of La too low, so their share of the lowest empty states can be too high.", "The remaining notes are on the crystal's structure and ground state.", "The gap in r²SCAN is typically 20 to 30% too narrow, by our tests."], "structure": {"cell": {"a": 7.082, "c": 10.892}, "sites": [["La", "6g", 0.3558, 0, 0], ["Si", "6h", 0.0468, 0.7751, 0.25], ["O", "6h", 0.2351, 0.0414, 0.25], ["O", "12i", 0.0772, 0.6815, 0.1232], ["F", "2a", 0, 0, 0], ["F", "4f", "1/3", "2/3", 0.5749]], "relaxed_in": "r²SCAN", "starting_structure": "a measured one from the Crystallography Open Database"}, "values": {"filled_shells": {"La 5d": {"electrons_per_atom": 1.0, "centre_eV": -3.13, "lower_mark_eV": -4.6, "upper_mark_eV": -1.1}, "La 4f": {"electrons_per_atom": 0.2, "centre_eV": -2.22, "lower_mark_eV": -3.9, "upper_mark_eV": -0.6}, "Si 3p": {"electrons_per_atom": 0.9, "centre_eV": -4.18, "lower_mark_eV": -6.9, "upper_mark_eV": -1.5}, "O 2p": {"electrons_per_atom": 5.0, "centre_eV": -2.36, "lower_mark_eV": -5.7, "upper_mark_eV": -0.6}, "F 2p": {"electrons_per_atom": 5.5, "centre_eV": -3.26, "lower_mark_eV": -4.0, "upper_mark_eV": -2.2}}, "shares_within_0.3_eV_of_the_valence_band_top_percent": {"O 2p": 94, "F 2p": 2, "La 5d": 1, "La 4f": 1, "the rest": 2}, "shares_within_0.3_eV_of_the_conduction_band_bottom_percent": {"La 4f": 97, "La 5d": 2, "O 2p": 1}, "shares_of_the_highest_filled_state_percent": {"O 2p": 95, "F 2p": 2, "La 5d": 1, "La 4f": 1, "the rest": 1}, "shares_of_the_lowest_empty_state_percent": {"La 4f": 96, "La 5d": 2, "the rest": 1}}, "ground_state": {"method": "r²SCAN", "program": "our DFT code", "energy_above_hull_meV_per_atom": 0, "magnetic_order": "none"}, "run_times": {"this_property": ["Our DFT code, r²SCAN single point with density of states (36 atoms, 48 k-points, 405-point k-mesh for the density of states): 52 s on 16 vCPUs (AMD EPYC)."]}}